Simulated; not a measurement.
{"property": "capture of carriers at a defect's level", "host": "monoclinic HfO₂", "formula": "HfO2", "space_group": "P2_1/c", "defect": "Ba on a site of Hf next to a vacancy of O", "symbol": "Ba_Hf–v_O", "level": "(-1/-2)", "lies_on": "site 2 of O's 2 kinds (3 Hf at a mean 2.08 Å in the crystal)", "series": ["Capture at the levels of Ba_Hf–v_O in monoclinic HfO₂", "Capture at the (-1/-2) level of Ba_Hf in monoclinic HfO₂, alone and with a neighbouring defect", "Capture at the (-1/-2) level of v_O in monoclinic HfO₂, alone and with a neighbouring defect"], "method": "Every value is calculated by DFT, and not measured, in our plane-wave PAW DFT code. Each is under its method's name: the screened hybrid HSE06; DD-r²SCAN, which is r²SCAN with a share of 1/ε∞ = 0.22 of unscreened exact exchange; the middle-range hybrid HISS; or plain r²SCAN, whose gap is too narrow. The cell has 144 sites, on r²SCAN's lattice, with one mean-value k-point and smooth cutoffs centred on 510 eV (HSE06 and HISS) and 540 eV (DD-r²SCAN and r²SCAN). Each charge's start came from a search of many sites, shapes and spins in r²SCAN and HSE06, on an earlier build. HSE06 relaxed those starts. To find two states that a downhill path joins, one charge's structure is then given the other charge and relaxed. Each method relaxed both states at those spins, and followed each along the line through the minima, with closed shells kept unpolarised. Lower electronic states were searched for at both minima's structures, and not at the other points. The points take a looser SCF tolerance than the default, which moved a test's energy by under 0.2 meV. Where the carrier leaves its orbital on the defect, the difference of the two curves is extended as a straight line. Levels have Kumagai and Oba's correction (Phys. Rev. B 89, 195205), and count from that method's own band edges. The ions beyond the cell are added, as a second vibration that a point charge displaces, to the relaxation energies, Huang–Rhys factors, light, barriers and cross-sections. Cross-sections follow Alkauskas, Yan and Van de Walle (Phys. Rev. B 90, 075202), on each method's anharmonic curves. All take HSE06's electron–phonon coupling with the bands within 26 meV of the edge, uncorrected for the cell's charge, and a point charge's Sommerfeld factor at HSE06's harmonic mean mass. That analysis is by our own code. There is no spin–orbit coupling, dispersion term, vibrational entropy or narrowing of the gap by vibrations.", "lab_check": {"result": "This kind missed most of the marks that were set before it was compared with measurements. Only its levels passed. The figures are HSE06's, mostly for Si, Ge and GaN, and no gate oxide or silicon nitride was checked.", "levels": "Passed in HSE06 and DD-r²SCAN, and missed in the other two. 55 of 57 were found, and missed by 0.13 eV on average (10% of the gap), and by up to 0.67. DD-r²SCAN's missed by 0.13, HISS's by 0.18 and r²SCAN's by 0.28. Differences within a host missed by 0.14 eV, which is 90% of their mean size, though those over 0.2 eV had the right sign in 93% of pairs. The only three in oxides (Ga₂O₃ and ZnO) were all about 0.4 eV too shallow (34 to 71% of their depth). HSE06's gaps of GaN and AlN are 8% too narrow, and the other hybrids' 5 to 16% too wide. Oxides' gaps may be further off.", "relaxation_energies": "Missed. 20 were too large by 0.17 eV on average (53% of the measured mean), as an offset and not a factor, and the other hybrids' were larger still. In GaN about 0.07 eV of that comes from how the measured ones are defined. Changes within a host were good to 28%, and those over 0.1 eV had the right sign in 96% of pairs. Ten phonon energies were 37% too low, largely as they leave out the ions beyond the cell.", "light": "Missed. All 16 energies were too low, by 0.45 eV on average (17%; DD-r²SCAN's missed by 12% and HISS's by 11%) and by up to 1.3 in ZnO, though changes over 0.2 eV within a host all had the right sign. Ten widths in GaN were within 11% on average, but their order was unreliable.", "cross_sections": "Missed badly. 30 of 44 got a value. The 16 that release under three times their relaxation energy were off by a median factor of 10, and by up to 10⁵. The other 14 were off by a median factor of about 6,000, and by up to 10¹⁰ or more, nearly all too low, as were all 7 at attractive centres.", "barriers": "Missed. The cross-sections' own had a value for only 11, which missed by 0.02 eV on average, or as much as their size. Of the 16 classical barriers on the curves, 8 were under 0.1 eV, and the rest were 0.12 to 2.3 eV. So a high barrier or a small cross-section here doesn't show that the real capture is slow."}, "known_error": "A random sample, of 69 levels of 25 defects, was repeated in HSE06 in a cell about twice as large, at one k-point. In gaps over 2 eV the levels moved by 0.3% of the gap on average, the relaxation energies by 1.5% of their mean and the barriers by 5% of theirs. In narrower gaps those were 1.3%, 7% and 27%, the last mostly in a few cases. Cross-sections typically moved under twofold, but at worst by over 10⁵ (in Ge). By the later, fuller set of those repeats, about one in nine distances between the minima, and one in seven Huang–Rhys factors, moved by 10% or more. Searching 26 crossings in all coordinates changed their barriers by about 20% of their mean, and lowered 5 by over 0.1 eV. In a small cell, VASP's HSE06 repeated 172 sums of the two relaxation energies to 0.3% of their mean in the wider gaps, and to 0.5% in the narrower. In one more it ended in another electronic state, and was 55% higher. A barrier that rests on an extended curve is rough. Searching 61 defects again, with three times the random moves, found a lower state at 7 of their 183 stable charges (4%).", "definitions": "Q is the mass-weighted distance along the straight line from the higher charge's minimum (x = 0) to the lower's (x = 1). A charge's relaxation energy is its energy at the other's structure above its own minimum. Its phonon energy is from the cell's curvature along Q about that minimum, and its Huang–Rhys factor counts the phonons in its relaxation. A barrier on the curves is the least classical energy at which the two states meet, with the carrier at its band's edge. Tunnelling or a crossing off the line can make a real activation energy far lower, and a repulsive centre's field adds to it. Marcus's is (released − λ)²/4λ, for the mean relaxation energy λ, where the two are within twofold. A capture is inverted if it releases more than the final charge's relaxation energy. Light's energies are vertical ones, between the level and that band's edge. They're given where they lie in the gap and both charges keep the carrier on the defect, and don't show that it glows. A width is at half height, for a Gaussian. It takes one vibration along the line for all those in the cell, and so is narrower than they would give wherever soft and stiff ones both take part. A cross-section is for direct capture by many phonons alone, into one final structure, and is the coefficient over √(3kT/m), with the density-of-states mass. It leaves out capture through excited or hydrogen-like states, other vibrations, Auger capture and light, so a real one can be far larger. The carrier is taken to be in its band, though many oxides trap holes by themselves. A host's atom between the sites, with an empty site beside it, has sometimes just swung aside by about 1 Å, with its bonds whole. A small v is a vacancy.", "notes_with_values_in_HSE06_unless_they_name_another_method": ["In this host HSE06 traps a hole with no defect, about 0.11 eV from its band's edge. So a defect binds one only by as much as its level is deeper than that."], "band_gap_eV": {"HSE06": 5.72, "DD-r²SCAN": 6.58, "HISS": 6.58, "r²SCAN": 4.59}, "level_above_valence_band_eV": {"HSE06": 5.17, "DD-r²SCAN": 5.71, "HISS": 5.85, "r²SCAN": 4.43}, "distance_between_the_minima_u½Å": {"HSE06": 2.95, "DD-r²SCAN": 3.02, "HISS": 3.07, "r²SCAN": 2.78}, "longest_move_of_an_atom_Å": {"HSE06": 0.16, "DD-r²SCAN": 0.16, "HISS": 0.16, "r²SCAN": 0.16}, "part_of_each_relaxation_energy_from_ions_beyond_the_cell_eV": 0.28, "states": [{"charge": -1, "net_spin_μB": 1, "structure_in_HSE06": "One Ba lies 0.50 Å from a 7-fold site of Hf, with 7 O at 2.36 to 3.04 Å. A 3-fold site of O is empty, 1.60 Å from the Ba.", "relaxation_energy_eV": {"HSE06": 0.96, "DD-r²SCAN": 0.99, "HISS": 1.03, "r²SCAN": 0.87}, "phonon_energy_meV": {"HSE06": 26, "DD-r²SCAN": 26, "HISS": 26, "r²SCAN": 26}, "Huang_Rhys_factor": {"HSE06": 29.0, "DD-r²SCAN": 30.0, "HISS": 32.0, "r²SCAN": 26.0}}, {"charge": -2, "net_spin_μB": 0, "structure_in_HSE06": "One Ba lies 0.44 Å from a 7-fold site of Hf, with 7 O at 2.36 to 3.11 Å. A 3-fold site of O is empty, 1.67 Å from the Ba.", "relaxation_energy_eV": {"HSE06": 0.87, "DD-r²SCAN": 0.9, "HISS": 0.95, "r²SCAN": 0.76}, "phonon_energy_meV": {"HSE06": 24, "DD-r²SCAN": 24, "HISS": 25, "r²SCAN": 24}, "Huang_Rhys_factor": {"HSE06": 27.0, "DD-r²SCAN": 29.0, "HISS": 30.0, "r²SCAN": 23.0}}], "electron_capture": {"reaction": "Ba_Hf–v_O(-1) + e⁻ → Ba_Hf–v_O(-2)", "centre": "repulsive", "energy_released_eV": {"HSE06": 0.55, "DD-r²SCAN": 0.87, "HISS": 0.72, "r²SCAN": 0.16}, "barrier_on_the_curves_eV": {"HSE06": 0.03, "DD-r²SCAN": 0.0, "HISS": 0.01}, "Marcus's_barrier_eV": {"HSE06": 0.04, "DD-r²SCAN": 0.0, "HISS": 0.02, "r²SCAN": 0.13}, "absorbed_light_that_frees_the_carrier_eV": {"HSE06": 1.51, "DD-r²SCAN": 1.85, "HISS": 1.75, "r²SCAN": 1.03}, "doubts_on_the_cross_section": "With the coupling at Ba_Hf–v_O(-1) instead, HSE06 gives 3.7e-17 cm².", "direct_multiphonon_cross_section_at_300_K_cm²": {"HSE06": 1.4e-19, "DD-r²SCAN": 5.2e-19, "HISS": 2.9e-19, "r²SCAN": 2.3e-21}, "its_range_among_the_hybrids_in_decades": 0.6, "in_HSE06": {"coupling_eV_per_u½Å": 0.0015, "coupling_taken_at": "Ba_Hf–v_O(-2)", "Sommerfeld_factor_at_300_K": 0.009, "coefficient_at_300_K_cm³_per_s": 1.3e-12, "cross_section_cm²": {"150 K": 3.1e-20, "450 K": 2.8e-19}, "its_activation_energy_near_300_K_eV": 0.05}}, "hole_capture": {"reaction": "Ba_Hf–v_O(-2) + h⁺ → Ba_Hf–v_O(-1)", "centre": "attractive", "energy_released_eV": {"HSE06": 5.17, "DD-r²SCAN": 5.71, "HISS": 5.85, "r²SCAN": 4.43}, "barrier_on_the_curves_eV": {"HSE06": "over 2.5", "DD-r²SCAN": "over 2.5", "HISS": "over 2.5", "r²SCAN": "over 2.5"}, "Marcus's_barrier_eV": {"HSE06": "over 2.5", "DD-r²SCAN": "over 2.5", "HISS": "over 2.5", "r²SCAN": "over 2.5"}, "emitted_light_eV": {"HSE06": 4.21, "DD-r²SCAN": 4.73, "HISS": 4.82, "r²SCAN": 3.55}, "its_width_at_0_K_eV": {"HSE06": 0.48, "DD-r²SCAN": 0.48, "HISS": 0.49, "r²SCAN": 0.47}, "doubts_on_the_cross_section": "In HSE06 the capture releases over three times its relaxation energy, where one vibration gives far too little, and other routes usually take over. The coupling along the line is very weak, as it is where symmetry forbids it, so other vibrations, or a band just past the edge, may carry the capture. An attractive centre often captures much faster through its hydrogen-like states.", "direct_multiphonon_cross_section_at_300_K_cm²": {"HSE06": "under 1e-24", "DD-r²SCAN": "under 1e-24", "HISS": "under 1e-24", "r²SCAN": "under 1e-24"}, "in_HSE06": {"coupling_eV_per_u½Å": 0.0027, "coupling_taken_at": "Ba_Hf–v_O(-1)", "Sommerfeld_factor_at_300_K": 30.0}}, "agreement_between_methods": {"the_level_lies": {"in the gap's upper half": "HSE06, DD-r²SCAN, HISS and r²SCAN"}, "the_lower_barrier_on_the_curves_is": {"the electron's": "HSE06, DD-r²SCAN, HISS and r²SCAN"}, "the_electron's_capture_is": {"not inverted": "HSE06, DD-r²SCAN, HISS and r²SCAN"}, "the_hole's_capture_is": {"inverted": "HSE06, DD-r²SCAN, HISS and r²SCAN"}, "range_of_λ_among_the_hybrids_as_percent_of_its_mean": 8}, "atoms_in_HSE06": {"orbital_that_takes_the_carrier": "By Löwdin's projections at x = 0.5 and one k-point, which can make like atoms differ, it has 34% on Hf1 (mostly d), 28% on Hf2 (mostly d) and 12% on Ba1 (mostly s), and 4% on the half of the atoms that is furthest from the defect.", "bonds_and_near_distances_that_change_most_Å_from_-1_to_-2": ["Hf2–Hf1 3.577 → 3.337", "O13–Hf1 2.142 → 2.353", "Hf2–O12 2.076 → 2.168", "Hf3–O3 2.162 → 2.088", "O6–Ba1 3.039 → 3.107", "O11–Hf4 2.284 → 2.217", "O9–Ba1 3.511 → 3.576", "Hf1–Ba1 3.545 → 3.481"], "shortest_distances_between_a_vacancy's_neighbours_Å": ["Hf–Ba 3.25 → 3.24 (3.31 in the perfect crystal)", "Hf–Hf 3.58 → 3.34 (3.41 in the perfect crystal)", "Hf–Ba 3.55 → 3.48 (3.91 in the perfect crystal)"], "columns": "atom | place at x = 0, in Å from the defect's middle | move to x = 1, in Å | moments at x = 0 and 1, in μB | Bader charges likewise", "nearest_atoms": ["Ba1 | -0.67 0.39 -0.20 | -0.06 0.03 -0.01 | 0.19 0.00 | 1.44 1.44", "Hf1 | 1.95 -1.98 -0.50 | -0.05 0.12 0.08 | 0.30 0.00 | 2.43 2.07", "Hf2 | 1.49 0.28 2.23 | -0.02 -0.07 -0.08 | 0.24 0.00 | 2.54 2.32", "O1 | 0.11 2.53 -0.80 | 0.00 0.01 -0.01 | 0.00 0.00 | -1.34 -1.34", "O2 | -1.92 -0.99 -1.70 | -0.01 -0.01 -0.02 | 0.00 0.00 | -1.38 -1.39", "O3 | 2.95 -0.89 1.11 | 0.15 -0.01 0.05 | 0.05 0.00 | -1.46 -1.44", "O4 | -0.20 1.32 2.09 | 0.00 0.00 -0.01 | 0.00 0.00 | -1.35 -1.35", "O5 | -2.30 -1.03 1.17 | -0.01 -0.01 0.01 | 0.00 0.00 | -1.39 -1.39", "O6 | 1.01 -1.12 -2.23 | 0.01 -0.03 -0.02 | 0.01 0.00 | -1.39 -1.39", "O7 | -2.25 1.80 -1.84 | -0.02 0.02 -0.02 | 0.01 0.00 | -1.39 -1.40", "O8 | 0.09 -2.86 -0.69 | -0.01 0.00 -0.01 | 0.01 0.00 | -1.39 -1.39", "O9 | 0.27 -1.30 2.73 | -0.01 -0.01 0.03 | 0.01 0.00 | -1.38 -1.38", "O10 | -2.69 1.85 1.00 | -0.02 0.01 0.00 | 0.00 0.00 | -1.40 -1.40", "O11 | 2.47 1.80 0.91 | 0.05 0.05 0.01 | 0.02 0.00 | -1.43 -1.43", "O12 | 2.11 1.74 3.57 | 0.01 0.00 -0.02 | 0.01 0.00 | -1.40 -1.41", "O13 | 2.92 -3.45 -1.72 | 0.05 -0.04 -0.01 | 0.02 0.00 | -1.41 -1.41", "Hf3 | 3.65 -2.35 2.54 | 0.02 0.00 0.01 | 0.01 0.00 | 2.76 2.75", "Hf4 | 3.64 2.87 2.55 | 0.00 -0.01 -0.01 | 0.00 0.00 | 2.77 2.76"]}, "curves_in_HSE06": {"columns": "x | Q in u½Å | the cell's energy in eV above its own minimum, of Ba_Hf–v_O(-1) | of Ba_Hf–v_O(-2). Brackets mark a point that the curve leaves out, as one charge's electrons are changing their state there or before it, and a dash one that wasn't obtained.", "points": ["-1.84 | -5.43 | (2.309) | –", "-1.34 | -3.97 | 1.400 | –", "-0.90 | -2.66 | 0.615 | (1.793)", "-0.45 | -1.33 | 0.148 | (1.173)", "0.00 | 0.00 | 0.000 | 0.588", "0.25 | 0.74 | 0.044 | 0.336", "0.50 | 1.48 | 0.172 | 0.152", "0.75 | 2.22 | 0.382 | 0.038", "1.00 | 2.95 | 0.673 | 0.000", "1.48 | 4.37 | 1.454 | 0.147", "1.96 | 5.80 | 2.546 | 0.610", "2.44 | 7.22 | 3.939 | 1.412", "2.94 | 8.67 | 5.693 | 2.614"]}, "host_crystal": {"primitive_cell_Å": ["5.1136 0.0000 -0.0068", "0.0000 5.1816 0.0000", "-0.8647 0.0000 5.2237"], "supercell_matrix": [[-1, 2, -1], [1, 2, 1], [2, -1, -1]], "nearest_image_Å": 12.4, "means_over_directions_in_r²SCAN": {"optical_permittivity": 4.55, "static_permittivity": 17.6, "mean_longitudinal_optical_phonon_meV": 83}, "masses_of_one_band_and_valley_in_HSE06": {"electron": {"density_of_states": 1.6, "harmonic_mean": 1.3}, "hole": {"density_of_states": 3.1, "harmonic_mean": 2.7}}}, "run_times": ["HSE06 relaxation and search for lower electronic states in our DFT code, 3 runs (143 atoms): 30 to 52 s each on one H100.", "HSE06 in our DFT code: both charges' relaxations, the points of both curves, and the searches for lower electronic states (143 atoms): 356 s on one H100.", "HSE06 relaxation of the perfect supercell, and band edges in the primitive cell, in our DFT code (144 atoms): 19 s on one H200.", "HSE06 electron–phonon couplings with the band edges in our DFT code (143 atoms): 159 s on one H100.", "DD-r²SCAN in our DFT code: both charges' relaxations, the points of both curves, and the searches for lower electronic states (143 atoms): 443 s on one H100.", "DD-r²SCAN relaxation of the perfect supercell, and band edges in the primitive cell, in our DFT code (144 atoms): 17 s on one H200.", "HISS in our DFT code: both charges' relaxations, the points of both curves, and the searches for lower electronic states (143 atoms): 340 s on one H100.", "HISS relaxation of the perfect supercell, and band edges in the primitive cell, in our DFT code (144 atoms): 49 s on one H200.", "r²SCAN in our DFT code: both charges' relaxations, the points of both curves, and the searches for lower electronic states (143 atoms): 1,983 s on 32 vCPUs (AMD EPYC 9755).", "r²SCAN relaxation of the perfect supercell, and band edges in the primitive cell, in our DFT code (144 atoms): 20 s on 32 vCPUs (AMD EPYC)."]}